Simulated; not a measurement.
{"formula": "SnO2", "space_group": "P4_2/mnm", "property": "surface energy and band edges", "of": {"face": "(1 1 0)", "termination": "O, with Sn2O2 at 1.31 Å beneath it as cut"}, "method": {"name": "r²SCAN on a slab, with HSE06 for the band edges that are marked so", "program": "dft", "known_error": "In our tests on ten faces, ionisation energies were on average 0.4 eV off in HSE06 and 0.8 in r²SCAN, and up to 1.1 and 1.7 too low (MgO), and seven faces' affinities 0.3 and 0.4 eV off on average, and up to 0.9 and 1.2; the surface energy is untested."}, "notes": ["The band edges are the crystal's own, and leave out the face's states in the gap.", "The cut breaks 9.3 Sn–O (2.06 Å) bonds per nm², for the two new faces together.", "The slab is bare and stoichiometric. A learned potential (PET-OMat) chose its cut and starting positions, from which r²SCAN relaxed it, with its middle held. A reconstruction may have been missed.", "The values leave out spin–orbit coupling.", "The remaining notes are on the crystal's structure and ground state.", "The gap of an oxide of Zn, Cd, In or tetravalent Sn in r²SCAN is often half the real one."], "structure": {"cell": {"a": 4.76, "c": 3.201}, "sites": [["Sn", "2a", 0, 0, 0], ["O", "4f", 0.3059, 0.3059, 0]], "relaxed_in": "r²SCAN", "starting_structure": "a measured one from the Crystallography Open Database", "slab": {"atoms": 42, "thickness_A": 23.6, "surface_cell": {"a": 3.2, "b": 6.73, "gamma": 90.0}}}, "values": {"surface_energy_J_per_m2": 1.35, "ionisation_energy_eV": 8.25, "electron_affinity_eV": 6.48, "ionisation_energy_hse06_eV": 9.19, "electron_affinity_hse06_eV": 6.35, "gap_at_face_eV": 1.22, "filled_surface_states_above_valence_top_eV": 0.55, "tensile_surface_stress_averaged_over_directions_N_per_m": 0.9, "outer_atoms_move_out_from_slab_middle_A": {"O": 0.05}}, "measured": ["Measured on SnO2 (P42/mnm): electron affinity 4.8 eV.", "Measured on SnO2 (P42/mnm): electron affinity 4.9 eV.", "Measured on SnO2 (rutile, P42/mnm): ionisation energy 8.5 eV.", "Measured on SnO2 (P42/mnm): ionisation energy 8.6 eV."], "ground_state": {"method": "r²SCAN", "program": "dft", "energy_above_hull_meV_per_atom": 0, "magnetic_order": "none"}, "run_times": {"this_property": ["The learned potential PET-OMat, screening and relaxations of candidate slabs, 3 runs (at most 128 atoms): from 26 s (1 face) to 3.6 min (13 faces) on 16 vCPUs, summing to 5.1 min.", "r²SCAN relaxation in a fixed cell (30 atoms, 15 k-points, cell with vacuum, 4 steps): 5 s on one H100 GPU.", "r²SCAN relaxation in a fixed cell, 4 runs (cell with vacuum): from 25 s (30 atoms, 12 k-points, 3 steps) to 84 s (42 atoms, 12 k-points, 4 steps) on 16 vCPUs, summing to 4.3 min.", "r²SCAN relaxation in a fixed cell (18 atoms, 20 k-points, cell with vacuum, 4 steps): 45 s on 4 vCPUs (AMD EPYC).", "r²SCAN single point, 11 runs: from 3 s (6 atoms, 168 k-points) to 54 s (42 atoms, 21 k-points, cell with vacuum) on 4 vCPUs, summing to 4.2 min.", "r²SCAN single point (42 atoms, 20 k-points, cell with vacuum): 11 s on 16 vCPUs (AMD EPYC).", "r²SCAN single point with band energies, 3 runs (cell with vacuum): from 21 s (42 atoms, 21 k-points, bands at 28 k-points) to 66 s (30 atoms, 35 k-points, bands at 37 k-points) on 16 vCPUs, summing to 2.4 min.", "r²SCAN single point with band energies, 2 runs (6 atoms, bands at 1 k-point): 2 s (175 k-points) and 2 s (108 k-points) on 4 vCPUs (AMD EPYC).", "HSE06 single point, 4 runs: from 29 s (18 atoms, 12 k-points, cell with vacuum) to 2.6 min (30 atoms, 9 k-points, cell with vacuum) on 16 vCPUs, summing to 5.1 min.", "Together these used 4.9 vCPU-hours and 5 s of an H100.", "These runs were for 3 cuts of its faces together."]}}